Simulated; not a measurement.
{"property": "migration barrier of a dopant or an impurity", "host": "La2O3", "host_structure": "hexagonal", "guest": "Sn", "defect": "interstitial Sn", "charge": 0, "unpaired_electrons": 0, "choice_of_charge": "A rough first look in r²SCAN tried the charges +4, +2 and 0. This one was taken as the lowest of those over part of the gap. It needn't be the stable one at a given Fermi level.", "definition": "The highest point of the lowest path that was found on which the guest can travel without end in at least one direction, counted from the defect's lowest form (a form is a relaxed local minimum), at a fixed charge and spin. As for diffusion in equilibrium, the path needn't pass through that form, though a guest that starts there has to get out of it first. The guest may take a host atom's site while that atom stays beside it (within 3.3 Å for the lowest form, unless the path has a lower one, and about 4.7 Å on the way, or 0.3 Å more in the larger cell). It leaves out the energy to form the defect, and any trapping at others.", "method": "Plane-wave PAW DFT in our DFT code, on the host's r²SCAN lattice, with the supercell fixed and all atoms free. Forms were relaxed from many starts and joined by climbing-image elastic bands, in r²SCAN at 420 eV, in 90 sites with one mean-value k-point. The search then went on from its low forms and hops in 240 sites with the Γ point. In all it took 123 relaxations and 105 bands in r²SCAN. r²SCAN's barrier is from single points on the deciding structures, at 520 eV with one mean-value k-point. HSE06's adds to each of those the change from r²SCAN to HSE06 in the 90-site cell, where both relaxed the forms and the bands. HSE06 had no search of its own. The barrier has no spin polarisation. Single points at 420 eV, with the searches' k-points, then tested the lowest form and the highest saddle against r²SCAN's triplet and, if that lay under 2.5 eV above, against a start with opposite spins. Warnings about magnetism can come from those. There is no zero-point, thermal, spin–orbit or added dispersion term.", "known_errors": "Against measured barriers of interstitials, r²SCAN missed 13 in covalent semiconductors, mostly silicon, by 0.11 eV on average (at worst 0.75 too low); 5 of H, Li and He in TiO₂, SnO₂ and In₂O₃ by 0.42 eV on average (at worst 1.15 too low); and 10 loosely measured ones, most in nitrides, by 0.43 eV on average (at worst 1.15 too low). HSE06 did about as well. None was of a halogen or in HfO₂, ZrO₂ or Al₂O₃, and a measured barrier can include trapping or be along a harder direction. The search can miss a lower form or path. A second one, with other random starts and twice the effort, moved 3 of 97 barriers by over 0.1 eV. VASP, on the same structures, came within 0.02 eV of 18 r²SCAN barriers of closed-shell defects in hosts with a gap, on average, and 0.11 at worst.", "migration_barrier_eV": {"r2SCAN": 0.61, "HSE06": 0.61}, "r2SCAN_barrier_is_for_travel": "within the (0 0 1) plane", "directions": {"about": "These are r²SCAN's as relaxed, and those by extent count from form A. Directions and planes are in the conventional cell, and stand for their equivalents, which together may span more dimensions than one path does. All but the lowest had a lighter search, and so are upper bounds.", "r2SCAN_barriers_by_extent_of_travel_eV": {"within the (0 0 1) plane": 0.61, "in all three dimensions": 1.79}}, "path": {"about": "Structures and energies here are r²SCAN's as relaxed, before the final single points, and energies count from form A. A letter stands for all of a form's copies by symmetry, and a hop may be taken either way. Up to five of the lowest forms are listed, with those on the path. Other atoms than those named may lie well off their sites.", "forms": {"A": {"r2SCAN_energy_eV": 0.0, "is": "Sn between the sites. Nearest to the guest are 2 O at 2.10 to 2.14 Å."}, "B": {"r2SCAN_energy_eV": 0.32, "is": "Sn between the sites. Nearest to the guest are 2 O at 2.17 Å and 2 O at 2.69 Å."}, "C": {"r2SCAN_energy_eV": 0.4, "is": "Sn between the sites. Nearest to the guest are 2 O at 2.12 Å."}, "D": {"r2SCAN_energy_eV": 0.42, "is": "Sn between the sites. Nearest to the guest are 2 O at 2.12 to 2.15 Å."}, "E": {"r2SCAN_energy_eV": 0.7, "is": "Sn between the sites. Nearest to the guest are 1 O at 2.11 Å and 2 O at 2.31 to 2.32 Å."}}, "hops": [{"hop": 1, "between": ["A", "A"], "largest_moves": "Sn by 2.1 Å", "r2SCAN_energies_along_it_eV": [0.0, 0.19, 0.61, 0.35, 0.07, 0.0], "is_the_highest": true}, {"hop": 2, "between": ["A", "A"], "largest_moves": "Sn by 1.3 Å, O by 1.3 Å, O by 1.3 Å, O by 1.2 Å and O by 1.2 Å", "r2SCAN_energies_along_it_eV": [0.0, 0.13, 0.2, 0.21, 0.2, 0.2, 0.1, 0.0]}], "a_sequence_of_hops_that_repeats": [1, 2], "at_the_highest_saddle": "Nearest to the guest are 2 O at 2.32 Å, 2 O at 2.75 Å and 2 La at 2.84 Å."}, "r2SCAN_as_relaxed_by_sites_in_the_supercell_eV": {"90": 0.6, "240": 0.61, "90, for the larger cell's form and saddle": 0.6}, "structures": {"about": "The cells are the host's r²SCAN ones. The atoms are those within 4.5 Å of the guest, in Å from it, as r²SCAN relaxed them. The saddle needn't lie beside the lowest form.", "space_group": "P-3m1 (164)", "conventional_cell_ang": [[3.936, 0.0, 0.0], [-1.968, 3.408, 0.0], [0.0, 0.0, 6.124]], "supercell_ang": [[15.743, 0.0, 0.0], [-7.872, 13.634, 0.0], [0.0, 0.0, 18.372]], "lowest_form": ["Sn 0.00 0.00 0.00", "O 1.87 -0.33 0.89", "O 0.30 -1.10 -1.81", "La -2.13 0.03 -1.96", "La 0.08 -1.51 2.47", "La 2.43 0.04 -1.75", "O -1.93 -0.03 2.35", "O -2.06 2.12 -0.75", "O 2.24 2.25 -0.85", "La -1.90 2.25 1.74", "La 2.08 2.16 1.66", "O 0.07 1.48 -3.14", "La 0.09 3.21 -1.37", "O 0.09 3.33 1.06", "O 0.49 1.23 3.34", "O 0.15 -3.42 1.14", "La 0.12 -3.43 -1.31", "O -3.74 -1.05 -0.69", "O -2.13 -2.37 -2.95", "O 4.13 -1.15 -0.76", "La -3.86 -1.20 1.75"], "highest_saddle": ["Sn 0.00 0.00 0.00", "O -0.96 0.51 2.05", "O 0.96 -0.51 -2.05", "O 1.07 -2.40 0.81", "O -1.07 2.40 -0.81", "La -1.42 0.58 -2.39", "La 1.42 -0.58 2.39", "O -3.14 -0.48 -1.11", "O 3.14 0.48 1.11", "La 3.02 0.54 -1.44", "La -3.02 -0.54 1.44", "La 1.01 -2.87 -1.66", "La -1.01 2.87 1.66", "O -1.38 -1.85 -3.24", "O 1.38 1.85 3.24", "O 0.90 2.09 -3.28", "O -0.90 -2.09 3.28", "O -2.93 -2.79 0.87", "O 2.94 2.79 -0.87", "O -0.92 -3.94 -0.91", "O 0.92 3.94 0.91", "La 0.90 3.83 -1.53", "La -0.90 -3.83 1.53", "La -2.94 -2.82 -1.58", "La 2.94 2.82 1.58"]}, "warnings_in_any_run_including_those_set_aside": {"cutoff_below_recommended": "The cutoff of 420 eV is below the recommended 500 eV.", "neb_end_point": "The last end point is at least 0.022 eV higher than another geometry on the same side of the energy maximum, so the barrier from this end point is underestimated.", "lost_moment": "An atom or the cell lost its initial magnetic moment."}, "run_times": ["a first look at one charge, with several r²SCAN relaxations side by side, in our DFT code (91 atoms): 354 s on 16 vCPUs (AMD EPYC).", "a stretch of the search, which is many r²SCAN relaxations and elastic bands, in our DFT code, 5 runs (91 to 241 atoms): 1,435 to 7,100 s each on 16 vCPUs (AMD EPYC).", "r²SCAN single point, in our DFT code, 2 runs (91 atoms): 37 s each on 16 vCPUs (AMD EPYC).", "r²SCAN single point, at the higher cutoff and on the finer mesh, in our DFT code, 2 runs (241 atoms): 148 to 168 s each on 16 vCPUs (AMD EPYC).", "relaxations in r²SCAN and then in HSE06, in our DFT code (91 atoms): 162 s on 16 vCPUs (AMD EPYC).", "elastic bands in r²SCAN and then in HSE06, with their ends' relaxations, in our DFT code (91 atoms): 607 s on 16 vCPUs (AMD EPYC).", "HSE06 single point, in our DFT code (91 atoms): 98 s on 16 vCPUs (AMD EPYC).", "r²SCAN single points that test a closed shell against spin-polarised states, in our DFT code (241 atoms): 600 s on 16 vCPUs (AMD EPYC).", "r²SCAN and HSE06 single points that test a closed shell against spin-polarised states, in our DFT code, 2 runs (91 atoms): 522 to 663 s each on 16 vCPUs (AMD EPYC)."]}